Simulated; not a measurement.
{"material": "Hf0.5Zr0.5O2 with Nd on 18.8% of the cation sites and compensating vacancies on 4.69% of the O sites, stress-free", "wanted": "its permittivity, stiffness and piezoelectric constants", "series": ["Hf0.5Zr0.5O2 with 6 X on cation sites and 3 anion vacancies, in a cell of 32 formula units, stress-free: the element X changes", "Hf0.5Zr0.5O2 with 2n Nd on cation sites and n anion vacancies, in a cell of 32 formula units, stress-free: the number n changes", "Fluorite oxides with 6 Nd on cation sites and 3 anion vacancies, in a cell of 32 formula units, stress-free: the host changes"], "method": "Plane-wave PAW DFT in our DFT code, at 0 K, in a neutral periodic cell of 32 formula units, Hf13Zr13Nd6O61, with a smooth cutoff centred at 570 eV (510 in HSE06). Structures were searched with the learned potential PET-MAD, and relaxed on the forces of r²SCAN+rVV10. The cations are in one fixed quasi-random arrangement. Vacancies and guest anions are on the lowest sites that a search of each stress-free phase found. The search for the tetragonal phase leans against forms in which Hf and Zr lose their eighth bond, so such a form can lie lower. The cell's edges are relaxed and its angles held, but for the monoclinic one. The 4f shell of Nd is held in the core. Values in r²SCAN, PBEsol, LDA and HSE06 are each relaxed again in that functional, on its own lattice. Gaps are between the last filled and the first empty level on four k-points that include Γ, after a search for lower electronic states. Optical permittivities and Born charges are by perturbation theory, on k-points that our DFT code refines. The ions' harmonic response, the stiffness and the Berry phases are by finite differences on the k-point (¼, ¼, ¼), and in HSE06 on those four points.", "definitions": "Permittivities are relative and at fixed strain, stiffnesses are at fixed field, and piezoelectric constants are the proper ones. All are those of one domain, with no part from moving walls, hopping defects or a change of phase. Axes 1, 2 and 3 are x, y and z, which lie along or near each cell's a, b and c. In the polar phase a is the long axis, and c points along the polarisation as counted from the fluorite structure. The tetragonal phase has a cell like the fluorite's, and its fourfold axis is that of its largest shift, which is usually a. d33f is along c, with the plane across it clamped. A mean is a third of the trace. The effective polar frequency is that at which one vibration with all the Born charges' strength would give the ions' part of the permittivity. The shifts are means along axis 3, for a field or a strain along it, and linearity is tested only there. Coordinations are Hoppe's effective ones.", "known_errors": ["Mean errors of r²SCAN+rVV10 against measurements at room temperature, with marks that were set beforehand: monoclinic and polar fluorites' static permittivity, 17% on 4 values (mark 25%); bulk yttria-stabilised zirconia's static permittivity, 21% on 4 values (mark 20%) and 44% on 1 change with doping, which misses; doped tetragonal and cubic films' static permittivity, 41% on 6 values (mark 25%), which misses; yttria-stabilised zirconia's optical permittivity, 9% on 1 value (mark 10%).", "For HfO2 and its alloys alone, the sizes were off by these amounts: static permittivity −31 to +145% (8 values).", "For ZrO2 and its alloys alone, the sizes were off by these amounts: static permittivity −11 to +27% (6 values); optical permittivity +9% (1 value).", "Laboratories differ by up to about half on these permittivities. Stiffnesses, piezoelectric constants, strained films and uncompensated vacancies weren't checked against measurements.", "Against denser k-meshes, in one or two doped cells, the semilocal permittivities, stiffnesses and e33 moved by 0.2% at most, and the shears' e by under 2%, but the one k-point splits tetragonal HfO2's two equal principal values by up to 6%.", "In 16 polar cells VASP, along our DFT code's patterns of shifts, differed on average by 2.9% in the ions' part of ε33, 3.7% in e33 and 0.6% in C33.", "In 3 doped hafnias, the standard deviation between two or three quasi-random arrangements was 0 to 2% in the monoclinic phase's mean static permittivity, 1 to 5% in the polar one's, 18 to 39% in the tetragonal one's and 7 to 43% in e33.", "In 5 doped zirconias, the standard deviation between two or three quasi-random arrangements was 0 to 1% in the monoclinic phase's mean static permittivity, 1 to 10% in the polar one's, 2 to 7% in the tetragonal one's and 3 to 32% in e33."], "doubts": ["Some of these results are doubtful; see the notes after them."], "phases": {"polar orthorhombic (Pca2₁)": {"mean_static_permittivity": {"r²SCAN+rVV10": 26.3, "r²SCAN": 25.9}, "static_permittivity_11_22_33": {"r²SCAN+rVV10": [23.1, 26.6, 29.3], "r²SCAN": [23.2, 26.4, 28.1]}, "mean_optical_permittivity": {"r²SCAN+rVV10": 4.74, "r²SCAN": 4.72}, "e33_C_per_m2": {"r²SCAN+rVV10": 0.01, "r²SCAN": -0.17}, "e31_C_per_m2": {"r²SCAN+rVV10": 0.54, "r²SCAN": -0.12}, "e32_C_per_m2": {"r²SCAN+rVV10": -0.34, "r²SCAN": -0.58}, "e15_C_per_m2": {"r²SCAN+rVV10": 0.25, "r²SCAN": 0.14}, "e24_C_per_m2": {"r²SCAN+rVV10": 0.73, "r²SCAN": 0.56}, "d33_pm_per_V": {"r²SCAN+rVV10": 0.1, "r²SCAN": 0.1}, "d31_pm_per_V": {"r²SCAN+rVV10": 2.4, "r²SCAN": 0.2}, "d32_pm_per_V": {"r²SCAN+rVV10": -1.6, "r²SCAN": -1.7}, "d15_pm_per_V": {"r²SCAN+rVV10": 4.4, "r²SCAN": 2.4}, "d24_pm_per_V": {"r²SCAN+rVV10": 11.2, "r²SCAN": 8.1}, "d33f_pm_per_V": {"r²SCAN+rVV10": 0.2, "r²SCAN": -0.42}, "C11_C22_C33_GPa": {"r²SCAN+rVV10": [317, 370, 368], "r²SCAN": [314, 365, 362]}, "C23_C13_C12_GPa": {"r²SCAN+rVV10": [125, 104, 120], "r²SCAN": [122, 101, 118]}, "C44_C55_C66_GPa": {"r²SCAN+rVV10": [68, 59, 78], "r²SCAN": [69, 59, 78]}, "Hill_bulk_and_shear_moduli_GPa": {"r²SCAN+rVV10": [193, 84], "r²SCAN": [190, 84]}, "gap_eV": {"r²SCAN+rVV10": 4.06, "r²SCAN": 4.1}, "lattice_constants_A": {"r²SCAN+rVV10": [5.255, 5.15, 5.176], "r²SCAN": [5.274, 5.162, 5.19]}, "no_value": {"PBEsol": "It distorted past our own limits for counting it as that phase, or changed its variant. It ended 0.35 Å rms from the pure polar phase, with 7 atoms over 0.7 Å from its sites, and 46% of the way to the tetragonal phase.", "LDA": "It relaxed to a structure nearer to the tetragonal phase. It ended 0.31 Å rms from the pure tetragonal phase, with 3 atoms over 0.7 Å from its sites, and 21% of the way to the polar phase.", "HSE06": "It distorted past our own limits for counting it as that phase, or changed its variant. It ended 0.35 Å rms from the pure polar phase, with 6 atoms over 0.7 Å from its sites, and 46% of the way to the tetragonal phase."}, "what_explains_them_in_r²SCAN+rVV10": {"volume_per_cation_site_A3": 35.02, "density_g_per_cm3": 7.923, "by_element": {"Nd": {"coordination": 7.2, "bond_A": 2.388, "bader_charge_e": 2.21, "mean_born_charge_e": 4.12, "shift_against_O_pm_per_MV_per_cm": 1.14, "shift_against_O_pm_per_percent_of_strain": -0.68}, "Hf": {"coordination": 6.5, "bond_A": 2.129, "bader_charge_e": 2.72, "mean_born_charge_e": 5.2, "shift_against_O_pm_per_MV_per_cm": 1.11, "shift_against_O_pm_per_percent_of_strain": 0.06}, "Zr": {"coordination": 6.4, "bond_A": 2.14, "bader_charge_e": 2.68, "mean_born_charge_e": 5.29, "shift_against_O_pm_per_MV_per_cm": 1.14, "shift_against_O_pm_per_percent_of_strain": -0.15}, "O": {"coordination": 3.3, "bond_A": 2.16, "bader_charge_e": -1.37, "mean_born_charge_e": -2.64}}, "largest_shear_stress_that_the_held_shape_leaves_GPa": 1.8, "anions'_mean_polar_shift_A": 0.161, "vacancies'_and_guest_anions'_sites": [{"what": "anion vacancy", "bonded_sites": ["Hf", "Hf", "Zr"], "nearest_dopant_A": 3.5, "nearest_vacancy_A": 3.0}, {"what": "anion vacancy", "bonded_sites": ["Hf", "Nd", "Zr"], "nearest_dopant_A": 2.1, "nearest_vacancy_A": 3.0}, {"what": "anion vacancy", "bonded_sites": ["Hf", "Nd", "Zr"], "nearest_dopant_A": 2.1, "nearest_vacancy_A": 5.2}], "effective_polar_frequency_per_cm": 268, "ions'_part_of_the_permittivity_33": {"linear": 24.6, "between fields of ±1 MV/cm": 24.9}, "with_the_ions_clamped": {"e33_C_per_m2": 0.34, "C33_GPa": 413}, "ions'_part_of_e33_C_per_m2": {"linear": -0.33, "between strains of ±0.5%": -0.35}}}, "tetragonal (P4₂/nmc)": {"mean_static_permittivity": {"r²SCAN+rVV10": 32.9, "r²SCAN": 30.7, "PBEsol": 30.0, "LDA": 27.0, "HSE06": 29.7}, "static_permittivity's_principal_values": {"r²SCAN+rVV10": [27.5, 32.4, 38.7], "r²SCAN": [27.4, 31.0, 33.6], "PBEsol": [27.1, 29.0, 33.9], "LDA": [24.8, 27.2, 29.0], "HSE06": [26.3, 30.5, 32.2]}, "mean_optical_permittivity": {"r²SCAN+rVV10": 4.78, "r²SCAN": 4.75, "PBEsol": 5.21, "LDA": 5.21, "HSE06": 4.45}, "gap_eV": {"r²SCAN+rVV10": 4.16, "r²SCAN": 4.23, "PBEsol": 3.61, "LDA": 3.58, "HSE06": 5.43}, "lattice_constants_A": {"r²SCAN+rVV10": [5.191, 5.163, 5.172], "r²SCAN": [5.208, 5.176, 5.187], "PBEsol": [5.165, 5.159, 5.158], "LDA": [5.12, 5.117, 5.114], "HSE06": [5.197, 5.169, 5.179]}, "share_of_Hf_and_Zr_with_eight_bonds_of_those_that_vacancies_allow": {"r²SCAN+rVV10": 0.37, "r²SCAN": 0.37, "PBEsol": 0.31, "LDA": 0.31, "HSE06": 0.37}, "no_value": {"r²SCAN+rVV10": "It's unstable against some strain, so nothing that rests on its stiffness is given."}, "note": "In r²SCAN+rVV10 it's nearer to the cubic phase than to the tetragonal one.", "what_explains_them_in_r²SCAN+rVV10": {"volume_per_cation_site_A3": 34.65, "density_g_per_cm3": 8.008, "by_element": {"Nd": {"coordination": 7.4, "bond_A": 2.406, "bader_charge_e": 2.22, "mean_born_charge_e": 4.13, "shift_against_O_pm_per_MV_per_cm": 1.18}, "Hf": {"coordination": 6.6, "bond_A": 2.131, "bader_charge_e": 2.72, "mean_born_charge_e": 5.26, "shift_against_O_pm_per_MV_per_cm": 1.68}, "Zr": {"coordination": 6.6, "bond_A": 2.154, "bader_charge_e": 2.68, "mean_born_charge_e": 5.35, "shift_against_O_pm_per_MV_per_cm": 0.87}, "O": {"coordination": 3.4, "bond_A": 2.168, "bader_charge_e": -1.37, "mean_born_charge_e": -2.67}}, "largest_shear_stress_that_the_held_shape_leaves_GPa": 0.4, "anions'_mean_tetragonal_shift_along_a_b_c_A": [0.03, 0.02, 0.07], "vacancies'_and_guest_anions'_sites": [{"what": "anion vacancy", "bonded_sites": ["Nd", "Zr", "Zr", "Zr"], "nearest_dopant_A": 2.2, "nearest_vacancy_A": 3.7}, {"what": "anion vacancy", "bonded_sites": ["Hf", "Hf", "Zr", "Zr"], "nearest_dopant_A": 4.3, "nearest_vacancy_A": 5.8}, {"what": "anion vacancy", "bonded_sites": ["Hf", "Hf", "Nd", "Zr"], "nearest_dopant_A": 2.2, "nearest_vacancy_A": 3.7}], "effective_polar_frequency_per_cm": 237, "ions'_part_of_the_permittivity_33": {"linear": 28.1, "between fields of ±1 MV/cm": 27.6}}}, "monoclinic (P2₁/c)": {"mean_static_permittivity": {"r²SCAN+rVV10": 18.9, "r²SCAN": 19.3, "PBEsol": 19.5, "LDA": 18.5, "HSE06": 18.5}, "static_permittivity's_principal_values": {"r²SCAN+rVV10": [16.7, 19.4, 20.7], "r²SCAN": [16.9, 20.0, 21.1], "PBEsol": [17.1, 20.2, 21.3], "LDA": [16.4, 19.0, 20.1], "HSE06": [16.4, 19.1, 20.1]}, "mean_optical_permittivity": {"r²SCAN+rVV10": 4.59, "r²SCAN": 4.55, "PBEsol": 4.96, "LDA": 4.97, "HSE06": 4.26}, "Hill_bulk_and_shear_moduli_GPa": {"r²SCAN+rVV10": [169, 76]}, "gap_eV": {"r²SCAN+rVV10": 4.17, "r²SCAN": 4.2, "PBEsol": 3.71, "LDA": 3.67, "HSE06": 5.33}, "lattice_constants_A": {"r²SCAN+rVV10": [5.362, 5.225, 5.235], "r²SCAN": [5.383, 5.242, 5.25], "PBEsol": [5.352, 5.22, 5.235], "LDA": [5.302, 5.177, 5.191], "HSE06": [5.378, 5.242, 5.243]}, "what_explains_them_in_r²SCAN+rVV10": {"angles_deg": [90.0, 90.0, 98.0], "volume_per_cation_site_A3": 36.3, "density_g_per_cm3": 7.644, "by_element": {"Nd": {"coordination": 6.6, "bond_A": 2.36, "bader_charge_e": 2.2, "mean_born_charge_e": 4.07, "shift_against_O_pm_per_MV_per_cm": 0.66}, "Hf": {"coordination": 6.5, "bond_A": 2.13, "bader_charge_e": 2.72, "mean_born_charge_e": 5.15, "shift_against_O_pm_per_MV_per_cm": 0.6}, "Zr": {"coordination": 6.2, "bond_A": 2.124, "bader_charge_e": 2.66, "mean_born_charge_e": 5.14, "shift_against_O_pm_per_MV_per_cm": 0.59}, "O": {"coordination": 3.2, "bond_A": 2.151, "bader_charge_e": -1.36, "mean_born_charge_e": -2.59}}, "largest_shear_stress_that_the_held_shape_leaves_GPa": 0.7, "vacancies'_and_guest_anions'_sites": [{"what": "anion vacancy", "bonded_sites": ["Hf", "Nd", "Nd"], "nearest_dopant_A": 2.1, "nearest_vacancy_A": 5.6}, {"what": "anion vacancy", "bonded_sites": ["Zr", "Zr", "Zr"], "nearest_dopant_A": 3.8, "nearest_vacancy_A": 5.2}, {"what": "anion vacancy", "bonded_sites": ["Hf", "Zr", "Zr"], "nearest_dopant_A": 3.6, "nearest_vacancy_A": 5.2}], "effective_polar_frequency_per_cm": 321, "ions'_part_of_the_permittivity_33": {"linear": 14.8, "between fields of ±1 MV/cm": 14.8}}}}, "changes": {"from": "Hf0.5Zr0.5O2, stress-free", "the polar phase's mean static permittivity": {"r²SCAN+rVV10": 3.4, "r²SCAN": 2.3, "methods_agree_on_the_sign": "yes"}, "the polar phase's e33, in C/m²": {"r²SCAN+rVV10": 1.53, "r²SCAN": 1.2, "methods_agree_on_the_sign": "yes"}, "the polar phase's d33 with its plane clamped, in pm/V": {"r²SCAN+rVV10": 4.08, "r²SCAN": 3.06, "methods_agree_on_the_sign": "yes"}, "the tetragonal phase's mean static permittivity": {"r²SCAN+rVV10": -27.3, "r²SCAN": -46.6, "PBEsol": -33.4, "LDA": -19.2, "HSE06": -33.2, "methods_agree_on_the_sign": "yes"}, "the monoclinic phase's mean static permittivity": {"r²SCAN+rVV10": 0.4, "r²SCAN": 0.5, "PBEsol": 0.1, "LDA": 0.0, "HSE06": 0.4, "methods_agree_on_the_sign": "too close to tell"}}, "r²SCAN+rVV10_structure_of_the_polar_phase": {"cell_A": [[10.511, 0.0, 0.0], [0.0, 10.299, 0.0], [0.0, 0.0, 10.353]], "fractional_positions": {"Nd": "0.9941 0.9736 0.9857; 0.7615 0.5004 0.7500; 0.4953 0.7553 0.7551; 0.5015 0.5053 0.4853; 0.5036 0.2542 0.2387; 0.2529 0.5008 0.7427", "Hf": "0.9851 0.9943 0.5111; 0.0157 0.7608 0.2689; 0.9888 0.4878 0.5031; 0.0093 0.2526 0.7531; 0.7352 0.7604 0.5091; 0.7347 0.2525 0.4973; 0.5182 0.7614 0.2569; 0.5136 0.4973 0.9915; 0.5150 0.2615 0.7422; 0.2659 0.9880 0.2629; 0.2486 0.7587 0.0073; 0.2376 0.7631 0.5107; 0.2612 0.2622 0.9845", "Zr": "0.9937 0.7419 0.7316; 0.9924 0.4731 0.0069; 0.0061 0.2582 0.2665; 0.7553 0.9917 0.7499; 0.7715 0.9878 0.2557; 0.7304 0.7546 0.0139; 0.7641 0.4929 0.2481; 0.7376 0.2479 0.9968; 0.4761 0.9949 0.9945; 0.4903 0.9931 0.5009; 0.2552 0.0158 0.7320; 0.2491 0.4939 0.2484; 0.2406 0.2630 0.4968", "O": "0.8484 0.8385 0.8665; 0.8793 0.8654 0.6242; 0.8744 0.8523 0.3811; 0.8861 0.8372 0.1340; 0.9672 0.5777 0.8362; 0.8671 0.6219 0.5839; 0.9267 0.5918 0.3247; 0.8384 0.5897 0.0700; 0.8798 0.3394 0.8869; 0.8906 0.3525 0.6227; 0.8727 0.3570 0.3830; 0.8865 0.3561 0.1374; 0.9204 0.0854 0.8088; 0.8246 0.0941 0.5705; 0.9381 0.0871 0.3343; 0.8368 0.0988 0.0903; 0.6110 0.9006 0.8872; 0.6322 0.8931 0.6244; 0.6214 0.8844 0.3828; 0.6370 0.8882 0.1360; 0.6364 0.6309 0.8833; 0.6238 0.6410 0.6161; 0.6662 0.6446 0.3558; 0.5854 0.6419 0.1146; 0.6146 0.3781 0.8724; 0.6374 0.3735 0.6191; 0.6371 0.3842 0.3616; 0.6456 0.3918 0.1091; 0.6775 0.1553 0.8196; 0.5736 0.1495 0.5773; 0.6853 0.1395 0.3339; 0.5753 0.1474 0.0568; 0.3347 0.8890 0.8800; 0.3718 0.8858 0.6213; 0.3660 0.8444 0.3767; 0.3896 0.8531 0.1231; 0.3672 0.6260 0.9184; 0.3574 0.6378 0.6010; 0.4049 0.6023 0.2901; 0.3833 0.3646 0.8707; 0.3794 0.3594 0.6217; 0.3506 0.3643 0.3682; 0.3724 0.4037 0.1077; 0.4115 0.1142 0.8344; 0.3304 0.1118 0.5797; 0.4250 0.0742 0.3342; 0.3151 0.1062 0.0973; 0.1074 0.7969 0.8841; 0.1251 0.8813 0.6384; 0.1191 0.8950 0.3885; 0.1425 0.8744 0.1402; 0.1070 0.6323 0.6050; 0.1675 0.6528 0.3539; 0.1403 0.6005 0.0929; 0.1233 0.3711 0.8771; 0.1245 0.3750 0.6141; 0.1110 0.3952 0.3687; 0.1300 0.3300 0.1204; 0.1554 0.1267 0.8710; 0.0907 0.1320 0.6068; 0.1757 0.1500 0.3334"}}, "notes_on_the_results": {"doubts": ["In every method the polar cell lies 44 to 45% of the way from the pure phase to the tetragonal phase, so its piezoelectric constants can be far from an undistorted one's.", "In every method the tetragonal cell has distorted with the cell's own period, and only 31 to 37% of the Hf and Zr that could have eight bonds keep them. That can halve its permittivity.", "In r²SCAN+rVV10 the tetragonal cell would deform if it were wholly free, so its permittivity is only that of a held cell. The other methods weren't tested for that.", "Of two searches for the stress-free monoclinic phase, before any neutral vacancy was added, the less distorted cell was kept, which lay 18% of the way to another phase or variant. The other, at 26%, was 4 meV per formula unit lower in r²SCAN+rVV10."]}, "run_times": ["one phase's search with PET-MAD, and its r²SCAN+rVV10 relaxations in our DFT code, 6 runs (93 atoms): 1,731 to 8,041 s each on 8 vCPUs (AMD EPYC).", "r²SCAN+rVV10 relaxations and responses to fields and strains, for 3 phases, in our DFT code (93 atoms): 2,989 s on 16 vCPUs (AMD EPYC).", "the phases relaxed again in r²SCAN, in our DFT code, with steps from PET-MAD (93 atoms): 288 s on 8 vCPUs (AMD EPYC).", "r²SCAN relaxations and responses to fields and strains, for 3 phases, in our DFT code (93 atoms): 1,881 s on 16 vCPUs (AMD EPYC).", "the phases relaxed again in PBEsol, in our DFT code, with steps from PET-MAD (93 atoms): 320 s on 8 vCPUs (AMD EPYC).", "PBEsol relaxations and responses to fields and strains, for 2 phases, in our DFT code (93 atoms): 697 s on 16 vCPUs (AMD EPYC).", "the phases relaxed again in LDA, in our DFT code, with steps from PET-MAD (93 atoms): 415 s on 8 vCPUs (AMD EPYC).", "LDA relaxations and responses to fields and strains, for 2 phases, in our DFT code (93 atoms): 662 s on 16 vCPUs (AMD EPYC).", "HSE06 relaxations and responses to fields and strains, for 3 phases, in our DFT code (93 atoms): 460 s on one H200."]}